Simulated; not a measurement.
{"formula": "SrMg2VF8", "space_group": "Cmmm", "property": "dielectric response", "method": {"name": "r²SCAN+U (U = 1 eV on V) finite displacements for the vibrations and the Born charges, by forces and Berry phases, and HSE06 perturbation theory for the electronic permittivity, at 0 K, in its magnetic order", "program": "dft", "known_error": "In our tests of this method on magnetic insulators in which HSE06 gave a value, most of them with a U, the electronic permittivity was typically 5% from the measured one (12 crystals, whose mean errors reached 10%), and the static one typically 7% (15, many measured at room temperature, whose mean errors reached 21%)."}, "notes": ["Perturbation theory here doesn't take r²SCAN with spin, so the electronic permittivity is HSE06's, on the same structure.", "The indices and the reflectance, at normal incidence, hold well below the gap and above the vibrations, and the polarisability is by Clausius and Mossotti's relation. A single permittivity is a mean over directions, and the single index and the reflectance follow from the mean electronic permittivity. The principal indices are listed lowest first, and the birefringence is their spread.", "Tensors have x along a and y in the plane of a and b, and a Born tensor is that of the atom at its site's listed position, with a row for each direction of the field. An element's sites are numbered in the structure's order.", "The listed frequencies are harmonic, at Γ and transverse, with each degenerate set given once. Stability away from Γ wasn't calculated.", "The remaining notes are on the crystal's structure and ground state.", "In our tests on five chlorides and bromides, the gap in r²SCAN with a U was up to 1.5 eV too narrow. We have tested no fluoride, whose gap may be several eV too narrow.", "r²SCAN+U can choose the wrong magnetic order, or give one to a crystal that really has none."], "caution": "The crystal's structure or ground state is in some doubt; see the notes after the results.", "structure": {"cell": {"a": 6.919, "b": 7.05, "c": 6.487}, "sites": [["Sr", "2a", 0, 0, 0], ["Mg", "4l", 0, 0.5, 0.2615], ["V", "2d", 0, 0, 0.5], ["F", "4i", 0, 0.3318, 0], ["F", "4j", 0, 0.3058, 0.5], ["F", "8o", 0.2186, 0, 0.28]], "relaxed_in": "r²SCAN+U (U = 1 eV on V)", "starting_structure": "a calculated one from the Alexandria database"}, "values": {"static_permittivity": 7.07, "electronic_permittivity": 2.06, "ionic_permittivity": 5.01, "refractive_index": 1.44, "principal_refractive_indices": [1.419, 1.425, 1.462], "birefringence": 0.042, "reflectance_below_the_gap": 0.032, "electronic_polarisability_Å3_per_formula_unit": 9.86, "static_permittivity_tensor": [[9.13, 0, 0], [0, 6.53, 0], [0, 0, 5.56]], "electronic_permittivity_tensor": [[2.01, 0, 0], [0, 2.03, 0], [0, 0, 2.14]], "born_charges_e": [{"site": "Sr", "mean": 2.44, "tensor": [[2.16, 0, 0], [0, 2.35, 0], [0, 0, 2.8]]}, {"site": "Mg", "mean": 2.1, "tensor": [[2.16, 0, 0], [0, 2.02, 0], [0, 0, 2.13]]}, {"site": "V", "mean": 1.95, "tensor": [[2.06, 0, 0], [0, 2.0, 0], [0, 0, 1.79]]}, {"site": "F1", "mean": -1.11, "tensor": [[-0.83, 0, 0], [0, -1.39, 0], [0, 0, -1.12]]}, {"site": "F2", "mean": -1.04, "tensor": [[-0.73, 0, 0], [0, -1.48, 0], [0, 0, -0.92]]}, {"site": "F3", "mean": -1.07, "tensor": [[-1.36, 0, 0.1], [0, -0.66, 0], [0.17, 0, -1.19]]}], "infrared_active_frequencies_cm-1": [60, 100, 147, 193, 205, 235, 243, 293, 299, 307, 323, 355, 359, 361, 397, 467, 495], "permittivity_that_each_adds": [1.75, 0.49, 0.0, 0.02, 0.33, 0.25, 0.16, 0.1, 0.05, 0.7, 0.05, 0.0, 0.15, 0.58, 0.01, 0.03, 0.35], "other_optical_frequencies_cm-1": [31, 131, 165, 176, 201, 218, 262, 272, 277, 320, 333, 366, 429, 475, 489, 509], "highest_polar_longitudinal_frequency_cm-1": 622}, "ground_state": {"method": "r²SCAN+U", "program": "dft", "energy_above_hull_meV_per_atom": 86, "magnetic_order": "ferromagnetic", "kind_of_order_is_decided_in_this_method": false}, "notes_on_the_results": {"notes": ["Of the 5.01 that the ions add to the mean permittivity, 1.75 comes from the vibration at 60 cm⁻¹ (kinetic energy 50% Sr and 43% F), 0.70 from that at 307 cm⁻¹ (51% F and 46% Mg) and 0.58 from that at 361 cm⁻¹ (57% F and 41% Mg). The polar vibrations' mean frequency, weighted by what each adds and taken over inverse squares, is 94 cm⁻¹.", "The lowest optical vibration's kinetic energy is 100% F, and the highest one's 100% F.", "The structure's symmetry forbids piezoelectricity.", "For comparison, the crystal was relaxed again and calculated wholly in PBEsol, with a U of 2.4 eV on V. Its volume there is the same. Its gap on the k-mesh is then 2.49 eV. That gives a mean electronic permittivity of 2.23 and a static one of 7.02, with the lowest vibration at 43 cm⁻¹. That relaxation, and any run in PBEsol with phonons or Berry phases, count in this record's times, but not in its values.", "The remaining notes are on the crystal's structure and ground state.", "The magnetic order is undecided, since the lowest states are too close to rank with confidence.", "The gap depends on the order: in r²SCAN+U and on the same k-points, another state, with opposed spins and no net moment, has a gap that is 0.09 eV wider."]}, "run_times": {"this_property": ["r²SCAN+U finite-difference Γ-point phonons with their ground state (12 atoms, 96 k-points, spin-polarised): 43 s on 16 vCPUs (AMD EPYC).", "r²SCAN+U single point with Berry-phase polarisation, 9 runs (12 atoms, 180 k-points, spin-polarised): 17 to 59 s each on 4 vCPUs (Intel Xeon), summing to 5.5 min.", "r²SCAN+U single point with Berry-phase polarisation, 9 runs (12 atoms, 180 k-points, spin-polarised): 7 to 30 s each on 16 vCPUs, summing to 2.7 min.", "HSE06 single point (12 atoms, 32 k-points, spin-polarised): 9 s on 16 vCPUs (AMD EPYC).", "HSE06 DFPT permittivity and Born charges with their ground state (12 atoms, 32 k-points, further k-points of its own for the field's response, spin-polarised): 21 min on 16 vCPUs (Intel Xeon).", "PBEsol+U single point, 2 runs (12 atoms, spin-polarised): 9 s (72 k-points) and 33 s (256 k-points) on 4 vCPUs (Intel Xeon).", "PBEsol+U relaxation (12 atoms, 72 k-points, spin-polarised, 5 steps): 32 s on 4 vCPUs (Intel Xeon).", "PBEsol+U single point with band energies (12 atoms, 256 k-points, bands at 91 k-points, spin-polarised): 6 s on 16 vCPUs (AMD EPYC).", "PBEsol+U single point with band energies (12 atoms, 256 k-points, bands at 11 k-points, spin-polarised): 23 s on 4 vCPUs (Intel Xeon).", "PBEsol+U DFPT Γ-point phonons, permittivity and Born charges with their ground state (12 atoms, 96 k-points, further k-points of its own for the field's response, spin-polarised): 73 s on 16 vCPUs (Intel Xeon).", "Together these used 7.3 vCPU-hours."]}}